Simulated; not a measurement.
{"formula": "Rb2S2", "space_group": "Immm", "property": "infrared spectrum", "method": {"name": "r²SCAN+rVV10, from the harmonic vibrations at Γ and the Born charges, with the response to a field in r²SCAN", "program": "dft", "known_error": "In our tests of r²SCAN on 200 measured infrared and Raman lines of 41 crystals, half of the frequencies were within 1.6% and nine in ten within 7%, soft ones worst, but no intensity was compared with a measurement."}, "notes": ["Only a few kinds of bond are examined in naming a mode's motion, so it may also stretch others.", "The lines are at their harmonic, transverse frequencies. Stability away from Γ wasn't calculated. Intensities are areas, averaged over directions and for a mole of the formula as it's written. A relative one has the largest as 100, and is null where symmetry forbids the line. Brackets give the direction of the field that is absorbed. Only the main shares of the kinetic energy are given.", "The remaining notes are on the crystal's structure and ground state.", "A real form can lie above another if it is made at high pressure or temperature. DFT can also misrank two forms, as r²SCAN puts rutile above anatase, and hcp Co above bcc.", "The gap in r²SCAN+rVV10 is typically 20 to 30% too narrow, by our tests."], "caution": "Some of these results are doubtful; see the notes after them.", "structure": {"cell": {"a": 4.942, "b": 6.856, "c": 8.585}, "sites": [["Rb", "4i", 0, 0, 0.2729], ["S", "4g", 0, 0.3453, 0]], "relaxed_in": "r²SCAN+rVV10", "starting_structure": "a calculated one from the Materials Project"}, "values": {"infrared_active_lines": 3, "strongest_line_cm-1": 139, "its_intensity_km_per_mol": 107, "total_intensity_km_per_mol": 296, "highest_polar_longitudinal_frequency_cm-1": 184, "lines": [{"frequency_cm-1": 64, "symmetry": "B3g", "relative_intensity": null, "raman_active": true, "kinetic_energy": "Rb 78%, S 22%"}, {"frequency_cm-1": 80, "symmetry": "B2g", "relative_intensity": null, "raman_active": true, "kinetic_energy": "Rb 100%"}, {"frequency_cm-1": 89, "symmetry": "Ag", "relative_intensity": null, "raman_active": true, "kinetic_energy": "Rb 100%"}, {"frequency_cm-1": 127, "symmetry": "B2u (∥ b)", "relative_intensity": 83, "raman_active": false, "kinetic_energy": "S 73%, Rb 27%", "motion": "shifts S₂ groups"}, {"frequency_cm-1": 135, "symmetry": "B3g", "relative_intensity": null, "raman_active": true, "kinetic_energy": "S 78%, Rb 22%", "motion": "turns S₂ groups"}, {"frequency_cm-1": 139, "symmetry": "B1g", "relative_intensity": null, "raman_active": true, "kinetic_energy": "S 100%", "motion": "turns S₂ groups"}, {"frequency_cm-1": 139, "symmetry": "B3u (∥ a)", "relative_intensity": 100, "raman_active": false, "kinetic_energy": "S 73%, Rb 27%", "motion": "shifts S₂ groups"}, {"frequency_cm-1": 144, "symmetry": "B1u (∥ c)", "relative_intensity": 94, "raman_active": false, "kinetic_energy": "S 73%, Rb 27%", "motion": "shifts S₂ groups"}, {"frequency_cm-1": 481, "symmetry": "Ag", "relative_intensity": null, "raman_active": true, "kinetic_energy": "S 100%", "motion": "stretches S–S"}]}, "ground_state": {"method": "r²SCAN+rVV10", "program": "dft", "energy_above_hull_meV_per_atom": 15, "magnetic_order": "none"}, "notes_on_the_results": {"notes": ["By symmetry, the optical modes are 2Ag + B1g + B2g + 2B3g, seen in Raman spectra alone; and B1u + B2u + B3u, seen in infrared spectra alone.", "The second strongest line, at 144 cm⁻¹, is 94% as strong as the strongest, so a small error could make them change places.", "The Born charges, as means over directions and each element's atoms, are 1.09 for Rb and −1.09 for S.", "The remaining notes are on the crystal's structure and ground state.", "The crystal lies 15 meV per atom above another structure of this formula, one built by analogy with a form of RbTe, in space group Pbam."]}, "run_times": {"this_property": ["r²SCAN+rVV10 finite-difference Γ-point phonons with their ground state (4 atoms, 96 k-points): 25 s on 16 vCPUs (Intel Xeon).", "r²SCAN DFPT permittivity and Born charges with their ground state (4 atoms, 96 k-points, further k-points of its own for the field's response): 15 s on 4 vCPUs (AMD EPYC).", "Together these used 7.7 vCPU-minutes."]}}